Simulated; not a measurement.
{"formula": "BaPdBi3", "space_group": "Pmn2_1", "property": "relaxed structure and formation energy", "method": {"name": "r²SCAN+rVV10", "program": "dft"}, "notes": ["A learned potential took the relaxation's first steps, and DFT finished it. No distortion of lower symmetry was looked for, except any that an order of spins or orbitals brings, so the crystal may be unstable against one.", "The values with spin–orbit coupling rest on a further run, with no atom moved. All the others leave it out.", "The hull is built from a list of measured and predicted phases of these elements, in the same method. Most of those were relaxed by a learned potential and then loosely by DFT, which in a few left the potential's cell as it was.", "In our tests the cohesive energies of 22 transition metals missed by 0.4 eV per atom on average, and a compound carries its elements' errors in proportion.", "Without spin–orbit coupling, which lowers free atoms of Tl, Pb, Bi and Po, the cohesive energy is too high.", "The states at the Fermi level are averaged over about 0.1 eV.", "A label such as Bi1 counts that element's sites, in the structure's order.", "The formation energy is relative to bcc Ba, fcc Pd (ferromagnetic in r²SCAN+rVV10, unlike the real metal; the moments lower that metal by about 10 meV per Pd atom) and rhombohedral Bi.", "Our list of phases has no other structure of this formula, so none was compared."], "values": {"formation_energy_eV_per_atom": -0.553, "energy_above_hull_meV_per_atom": 64, "cohesive_energy_eV_per_atom": 3.42, "band_gap_eV": 0.0, "states_at_fermi_level_per_eV_per_atom": 0.5, "unenhanced_sommerfeld_coefficient_mJ_per_K2_per_mol_of_atoms": 1.18, "density_g_per_cm3": 9.42, "volume_Å3_per_atom": 30.68, "magnetic_order": "none", "formation_energy_with_spin_orbit_eV_per_atom": -0.549, "band_gap_with_spin_orbit_eV": 0.0, "states_at_fermi_level_with_spin_orbit_per_eV_per_atom": 0.5, "dimensions_of_bonding": 3, "is_polar": true, "nearest_neighbours_Å": {"Pd–Bi": 2.71, "Ba–Pd": 3.41}, "neighbours": {"Ba": "2 Pd at 3.41 and 3.95 Å and 12 Bi at 3.42 to 4.14 Å", "Pd": "5 Bi (1 at 2.71, 2 at 2.76 and 2 at 2.83 Å) and 2 Ba at 3.41 and 3.95 Å", "Bi1": "1 Pd at 2.71 Å, 4 Bi (2 at 3.31 and 2 at 3.59 Å) and 4 Ba (1 at 3.42, 2 at 3.58 and 1 at 4.04 Å)", "Bi2": "2 Pd at 2.76 and 2.83 Å (130° apart), 4 Bi at 3.31 to 3.71 Å and 4 Ba at 3.65 to 4.14 Å [2 more Bi at 4.02 Å]"}, "lowest_mixture_of_other_formulas": [{"formula": "BaPdBi2", "space_group": "Cmcm", "share_of_atoms": 0.4, "formation_energy_eV_per_atom": -0.762, "structure_is_by_analogy": true}, {"formula": "BaBi2", "space_group": "P2_1/m", "share_of_atoms": 0.3, "formation_energy_eV_per_atom": -0.817, "structure_is_by_analogy": true}, {"formula": "PdBi2", "space_group": "Fm-3m", "share_of_atoms": 0.3, "formation_energy_eV_per_atom": -0.222, "structure_is_from": "Alexandria"}], "energy_above_that_mixture_meV_per_atom": 64}, "structure": {"cell": {"a": 7.095, "b": 6.495, "c": 6.658}, "sites": [["Ba", "2a", 0, 0.1582, 0], ["Pd", "2a", 0, 0.6108, 0.2592], ["Bi", "2a", 0, 0.9006, 0.5523], ["Bi", "4b", 0.2387, 0.3273, 0.4572]], "relaxed_in": "r²SCAN+rVV10", "before_relaxation": {"source": "a calculated one from the Alexandria database", "space_group": "Pmn2_1", "cell": {"a": 7.159, "b": 6.618, "c": 6.742}, "sites": [["Ba", "2a", 0, 0.1598, 0], ["Pd", "2a", 0, 0.6094, 0.2626], ["Bi", "2a", 0, 0.8955, 0.5565], ["Bi", "4b", 0.2415, 0.3269, 0.4568]]}}, "notes_on_the_results": {"notes": ["The PdBi₂ in the mixture lies 8 meV per atom below a measured form, which is in space group C2/m (COD 9012855).", "No moments survive from a start with parallel spins."], "on_the_method": {"known_error": "On compounds with a large volume per atom in our tests, it missed measured formation enthalpies by 0.06 eV per atom and volumes by 1.7% on average. Its competing phases and elements may have used any of our builds. Put on one zero, their energies agreed within 0.13 meV per atom in nine of ten, but about one magnetic run in fifty ended in another state."}}, "run_times": {"relaxation_and_ground_state": ["The learned potential PET-MAD, first guess at the structure, which DFT may not use (10 atoms): 9 s on 4 vCPUs (AMD EPYC).", "r²SCAN+rVV10 single point, 2 runs (10 atoms): 19 s (36 k-points, spin-polarised) and 20 s (120 k-points, light settings) on 4 vCPUs (AMD EPYC).", "r²SCAN+rVV10 single point, 2 runs (10 atoms): 10 s (120 k-points, spin-polarised, light settings) and 12 s (300 k-points) on 16 vCPUs (AMD EPYC).", "r²SCAN+rVV10 relaxation, 2 runs (10 atoms): 22 s (128 k-points, 6 steps) and 27 s (300 k-points, 5 steps) on 16 vCPUs (AMD EPYC).", "r²SCAN+rVV10 single point with band energies (10 atoms, 150 k-points, bands at 158 k-points): 35 s on 16 vCPUs (AMD EPYC).", "r²SCAN+rVV10 single point with density of states (10 atoms, 64 k-points, 512-point k-mesh for the density of states): 17 s on 16 vCPUs (AMD EPYC).", "r²SCAN+rVV10+SOC single point with density of states (10 atoms, 64 k-points, 512-point k-mesh for the density of states): 64 s on 16 vCPUs (AMD EPYC).", "Together these used 53 vCPU-minutes."]}}